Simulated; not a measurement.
{"step": "Rh(cod)(Cp)* → Rh(cyclo[CH2CH2CHCHCH2CHCHCH])(Cp)* + H*", "abbreviations": {"cod": "1,5-cyclooctadiene, C8H12", "Cp": "cyclopentadienyl, C5H5"}, "face": "Rh(211)", "about": "Part of a network of reactions for the thermal atomic layer deposition of Rh on itself. The slab was cut from the crystal at rev-vdW-DF2's lattice (a = 3.811 Å), and is 8.4 Å thick, with its lowest 50% of atoms held. It has (111) terraces three atoms wide, between (100) steps. In rev-vdW-DF2's tests of this slab with Cl, CO and an adatom, a finer k-mesh than the energies' moved an energy of adsorption by up to 0.02 eV (1.3%), a wider cell (where the site was the same) by 0.006 eV (0.4%), and more held layers by 0.03 eV (1.7%), where the percentages are of those energies' mean size. The clean slab has no moment in rev-vdW-DF2, but r²SCAN+rVV10 has a magnetic state that is 2 meV an atom lower, which isn't used.", "method": "Plane-wave PAW DFT in our DFT code. rev-vdW-DF2 made the structures and vibrations, from starts that learned potentials proposed, and r²SCAN+rVV10, optB88-vdW and RPBE are single points on those structures. optB88-vdW is close kin to rev-vdW-DF2, so their agreement shows little, and RPBE has no dispersion, so it binds large fragments too weakly. A star marks what is adsorbed. Each fragment is alone in its cell on a clean face, where a film that grows is crowded and rough. Energies are electronic, with no zero-point energy unless they say so. The slab is Rh120, with its lowest 60 atoms held, in a cell of 1.78 nm² by 27.5 Å, with a dipole correction. Its k-mesh is 2×2 shifted for structures and 2×2 shifted for energies, which are extrapolated from a Gaussian smearing of 0.2 eV. Each energy had a search for lower electronic states. rev-vdW-DF2's also tested for a magnet, and the other methods have spin only where it found one. Wavenumbers are with the slab held still, so by the reduced mass the stretch of a bond to one of its atoms is too low, by up to about half where that atom is much the lighter. Reactants and products are each at their lowest found, and apart, from runs that aren't among those timed here. For a metal complex that any cycle doses, a whole silane, H2, O2, O3 and N2O, that is only among the forms in which it lands from the gas. Free molecules and solids were relaxed in rev-vdW-DF2 too, in cells and meshes of their own, and each method has one cutoff for them and the slab. Atoms count as bonded within 1.22 times the sum of their covalent radii plus 0.1 Å, and hollows of different stacking aren't told apart.", "search": "The learned potential PET-MAD began 18 scans and 40 guesses with the bonds half made, and refined the lowest, which it also tried at 24 other places. Another learned potential climbed from 32 copies of the lowest tops. DFT tried 2 of the lowest paths, and a lower one may exist. Moves between sites and conformers are taken to be faster than the step. One calculator jumped between all these structures, which is the likely cause of any warning on its trajectory's energy.", "known_errors": ["Against 15 barriers of small molecules on Ru, Rh, Ir and NiAl, derived from measurements (three are those of functionals that match molecular beams, one of them RPBE), the mean absolute error was 0.41 eV (46% of the mean size) in rev-vdW-DF2, 0.50 (55%) in r²SCAN+rVV10, 0.35 (39%) in optB88-vdW and 0.16 (18%) in RPBE. On average rev-vdW-DF2 put the 7 from the gas 0.56 eV (77%) too low, the 5 splittings on the surface 0.29 eV (31%) too low and the 3 recombinations 0.28 eV (22%) too high. In rev-vdW-DF2, 29 differences between them of over 0.2 eV (0.87 on average) were 58% off, and 86% had the right sign. So rev-vdW-DF2 missed our pass mark (0.2 eV and 25%, with differences under 50% off and 85% right in sign). RPBE met it. Trends between faces are barely tested. No measured case had a halogen, a precursor or a large ligand, or was on Mo or a silicide.", "In all 26 whole reactions that were checked against tabulated enthalpies (of metal halides, carbonyls and RuO₄), all four methods put the way from the gaseous precursor to the film too far uphill, by a mean 1.6 to 1.9 eV a molecule (47% to 57% of the mean size). Their spread doesn't show this error, and how it's shared among the steps is unknown.", "A random 162 steps were searched again on PET-MAD alone, about three times as hard and from another seed. In rev-vdW-DF2 its top was over 0.1 eV lower (about 14% of a typical barrier) in 24, and that much higher in 11. Only 10 of the lower ones were converged saddles that lead to the products, and those were at most 0.5 eV lower.", "As a test of the program alone, VASP made r²SCAN+rVV10 single points on the same structures for 1099 steps of smaller fragments without spin. Its barriers differed from our DFT code's by a mean 0.004 eV (0.6% of their mean size), and by at most 0.03."], "outcome": "The top is a saddle that was converged on DFT's forces, with a negative curvature along its mode. DFT relaxations from its two sides gave the structures before and after it. Those could stop at 0.05 eV/Å, so either may be a shelf and no true minimum.", "top_above_the_reactants_eV": {"rev-vdW-DF2": 0.43, "r²SCAN+rVV10": 0.44, "optB88-vdW": 0.51, "RPBE": 0.53, "range": "0.10 eV, 21% of their mean size (0.08 eV without RPBE)"}, "top_above_the_free_molecule_eV": {"rev-vdW-DF2": -2.74, "r²SCAN+rVV10": -3.32, "optB88-vdW": -2.55, "RPBE": 0.71, "range": "4.03 eV, 173% of their mean size (0.77 eV without RPBE)", "signs": "differ, but only by RPBE's"}, "reaction_energy_eV": {"rev-vdW-DF2": -1.21, "r²SCAN+rVV10": -1.33, "optB88-vdW": -1.2, "RPBE": -1.42, "range": "0.22 eV, 17% of their mean size (0.13 eV without RPBE)", "signs": "agree"}, "rates": {"about": "By transition-state theory, at kT/h over the highest in free energy of the top and the two sides, with no tunnelling, diffusion or count of equivalent paths. Where two fragments meet, a constant is per site, and is to be multiplied by both coverages. The adsorbate's atoms vibrate harmonically on a rigid slab, with imaginary modes and those under 50 cm⁻¹ raised to that, which understates the entropy of what is loosely bound.", "°C": [200, 300, 400], "forward": {"rev-vdW-DF2_zero_point_change_to_the_top_eV": -0.15, "rev-vdW-DF2_prefactor_over_the_top_at_300_°C_per_s": "4.9e+12", "log10_rate_constant_per_s": {"rev-vdW-DF2": [9.7, 10.3, 10.7], "r²SCAN+rVV10": [9.6, 10.2, 10.6], "optB88-vdW": [8.8, 9.5, 10.1], "RPBE": [8.6, 9.4, 9.9], "range": [1.1, 0.9, 0.8], "range_without_RPBE": [0.9, 0.8, 0.6]}}, "backward": {"rev-vdW-DF2_zero_point_change_to_the_top_eV": -0.06, "rev-vdW-DF2_prefactor_over_the_top_at_300_°C_per_s": "4.6e+12", "log10_rate_constant_per_s": {"rev-vdW-DF2": [-4.2, -1.2, 0.9], "r²SCAN+rVV10": [-5.6, -2.4, -0.1], "optB88-vdW": [-5.0, -1.9, 0.3], "RPBE": [-7.4, -3.9, -1.4], "range": [3.2, 2.7, 2.3], "range_without_RPBE": [1.4, 1.2, 1.0]}}, "from_the_gas": {"about": "Of an ideal gas that is trapped at every collision, and then either leaves or takes this step, on 15 sites a nm².", "collisions_per_site_and_s_at_10_Pa": [4900.0, 4400.0, 4100.0], "log10_chance_per_collision": {"rev-vdW-DF2": [0.0, 0.0, 0.0], "r²SCAN+rVV10": [0.0, 0.0, 0.0], "optB88-vdW": [0.0, 0.0, 0.0], "RPBE": [-11.5, -10.5, -9.8], "range": [11.5, 10.5, 9.8], "range_without_RPBE": [0.0, 0.0, 0.0]}}}, "in_rev-vdW-DF2": {"apart": {"Rh(cod)(Cp)*": "Rh to 5 Rh; C to 1 Rh (×5)", "Rh(cyclo[CH2CH2CHCHCH2CHCHCH])(Cp)*": "Rh to 5 Rh; C to 2 Rh; C to 1 Rh (×7)", "H*": "H to 2 Rh"}, "along_the_path": {"before": {"eV_against_the_top_on_the_structures_mesh": -0.37, "parting_C16–H18_Å": 1.14, "bonded": "Rh to 5 Rh; C to 1 Rh (×5); H to 1 Rh"}, "top": {"eV_against_the_top_on_the_structures_mesh": 0.0, "parting_C16–H18_Å": 1.5, "bonded": "Rh to 5 Rh; H to 1 Rh (×2); C to 1 Rh (×6)"}, "after": {"eV_against_the_top_on_the_structures_mesh": -0.92, "parting_C16–H18_Å": 2.95, "bonded": "Rh to 5 Rh; C to 1 Rh (×5); C to 2 Rh; H to 2 Rh"}}, "at_the_top": {"bonds_to_the_slab_Å": {"Rh1–Rh(s)": [2.69, 2.73, 2.78, 2.78, 2.79], "H3–Rh(s)": [1.98], "C14–Rh(s)": [2.12], "C16–Rh(s)": [2.33], "H18–Rh(s)": [1.67], "C22–Rh(s)": [2.22], "C24–Rh(s)": [2.04], "C26–Rh(s)": [2.21], "C30–Rh(s)": [2.14]}, "own_bonds_Å": {"Rh1–C2": 2.23, "Rh1–C4": 2.21, "C2–C4": 1.41, "C4–C6": 1.5, "C6–C9": 1.54, "Rh1–C12": 2.18, "C9–C12": 1.55, "C12–C14": 1.49, "C14–C16": 1.48, "C2–C19": 1.52, "C16–C19": 1.53, "C22–C24": 1.48, "C24–C26": 1.48, "Rh1–C28": 2.17, "C26–C28": 1.48, "C22–C30": 1.48, "C28–C30": 1.5}, "bader_charge_e": -0.19, "bader_charges_e": {"Rh1": 0.28, "C2": -0.1, "C4": -0.07, "C6": 0.05, "C9": 0.04, "C12": -0.07, "C14": -0.09, "C16": -0.09, "C19": 0.06, "C22": -0.09, "C24": -0.1, "C26": -0.1, "C28": -0.08, "C30": -0.09}, "work_function_eV": {"clean": 5.14, "with_it": 4.21}, "d_band_centre_of_the_bonded_atoms_when_clean_eV": -1.76, "largest_move_of_a_slab_atom_Å": 0.19, "wavenumbers_cm-1": "913i 64 85 103 123 135 156 165 172 189 198 225 262 284 308 329 334 342 377 384 395 451 490 518 548 563 605 677 688 716 728 732 751 774 775 799 804 812 847 853 882 889 898 909 937 940 951 960 973 987 1001 1011 1030 1043 1081 1113 1135 1155 1186 1191 1195 1208 1209 1226 1256 1265 1279 1284 1295 1305 1317 1344 1416 1433 1445 1457 1725 2682 2902 2913 2919 2924 2930 2932 2939 2940 2952 2953 2973 2995 3009 3010 3029", "structure_Å": "Rh1 0.00 0.00 0.99; C2 1.37 -1.53 1.86; H3 2.22 -1.69 1.16; C4 1.49 -0.34 2.59; H5 2.33 0.32 2.36; C6 0.89 -0.23 3.97; H7 1.00 0.80 4.34; H8 1.49 -0.84 4.67; C9 -0.59 -0.66 3.99; H10 -1.17 0.07 4.57; H11 -0.70 -1.62 4.52; C12 -1.25 -0.79 2.59; H13 -2.18 -0.21 2.59; C14 -1.59 -2.14 2.07; H15 -2.60 -2.50 2.34; C16 -0.58 -3.22 1.99; H17 -0.90 -4.18 2.44; H18 -0.02 -3.53 0.64; C19 0.83 -2.83 2.42; H20 1.53 -3.64 2.14; H21 0.83 -2.79 3.52; C22 -0.49 4.21 1.00; H23 -0.24 5.26 1.23; C24 -1.80 3.72 1.52; H25 -2.36 4.36 2.22; C26 -1.63 2.28 1.81; H27 -2.27 1.86 2.60; C28 -0.18 1.98 1.85; H29 0.19 1.74 2.85; C30 0.53 3.17 1.27; H31 1.42 3.50 1.84; Rh(s) -0.26 1.45 -1.36; Rh(s) 0.28 -1.18 -1.40; Rh(s) 2.15 0.59 -0.69; Rh(s) -2.40 1.10 0.12; Rh(s) -1.97 -1.64 0.05; Rh(s) 2.72 -2.05 -0.73; Rh(s) -1.41 -4.26 0.06; Rh(s) -0.81 4.14 -1.19; Rh(s) -3.12 3.66 -0.03; Rh(s) 1.59 3.19 -0.60"}}, "notes": ["Whatever has over nine atoms other than H is in a wider cell than the rest. Each energy is taken against its own cell's clean slab.", "In RPBE the reactant lies above the free molecule at this structure, so that method's rates here mean little."], "doubts": ["Some of these results are doubtful; see the notes after them."], "notes_on_the_results": {"doubts": ["Rh(cod)(Cp)* has a ring that lies on the slab, and holds its Rh by only one carbon, so it's well on the way to splitting.", "Rh(cyclo[CH2CH2CHCHCH2CHCHCH])(Cp)* has a ring that lies on the slab, and holds its Rh by only one carbon, so it's well on the way to splitting."]}, "run_times": ["a search for a fragment's poses with the learned potential PET-MAD (151 atoms): 1,930 s on 16 vCPUs (Intel Xeon).", "a search for a step's saddles with the learned potential PET-MAD (151 atoms): 2,792 s on 16 vCPUs (Intel Xeon).", "rev-vdW-DF2 search for a saddle and its ends in our DFT code, with the learned potential PET-MAD choosing the steps (151 atoms): 2,397 s on 16 vCPUs (AMD EPYC).", "rev-vdW-DF2 relaxation of a slab in our DFT code (120 atoms): 124 s on 16 vCPUs (AMD EPYC).", "rev-vdW-DF2 single point on a slab in our DFT code, with a search for lower electronic states, 3 runs (120 to 151 atoms): 92 to 1,090 s each on 16 vCPUs (AMD EPYC, Intel Xeon).", "r²SCAN+rVV10 single point on a slab in our DFT code, with a search for lower electronic states, 2 runs (120 to 151 atoms): 231 to 647 s each on 16 vCPUs (AMD EPYC, Intel Xeon).", "optB88-vdW single point on a slab in our DFT code, with a search for lower electronic states, 2 runs (120 to 151 atoms): 109 to 150 s each on 16 vCPUs (AMD EPYC).", "RPBE single point on a slab in our DFT code, with a search for lower electronic states, 2 runs (120 to 151 atoms): 76 to 165 s each on 16 vCPUs (AMD EPYC, Intel Xeon).", "searches for saddles and their ends with a learned potential, and not DFT (151 atoms): 24 s on one shared H100.", "rev-vdW-DF2 force constants of an adsorbate by finite differences in our DFT code, 6 runs (151 atoms): 1,681 to 4,036 s each on 16 vCPUs (AMD EPYC, Intel Xeon)."]}